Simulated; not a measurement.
{"formula": "ZrS2", "space_group": "P-3m1", "property": "point defect", "of": {"defect": "Ni on Zr's site"}, "method": {"name": "r²SCAN+rVV10 supercell at one k-point, searched from several starting structures in PBEsol, corrected for its size, and set against HSE06's band edges", "program": "VASP 6.6.1, with our DFT code for the band edges and the permittivity, and pydefect 0.10.1 for the correction", "known_error": "Twenty-nine levels of Ti to Cu, nearly all in tetrahedral semiconductors, were 0.2 eV from measured ones on average, but both in gaps of over 3.5 eV were 0.8 too high; formation energies were 0.5 eV off for Schottky and Frenkel pairs, nearly all in halides, and a like calculation of neutral oxygen vacancies was 0.8 eV off."}, "notes": ["Charges from 0 to −4 were calculated, in a supercell of 54 atoms whose images lie 11.0 Å apart. There, at one mean-value k-point, away from Γ, VASP relaxed 26 defect structures with PBEsol, and then, with r²SCAN+rVV10, the best at each charge that the defect held. A relaxation stops, often at its first step in the second functional, once it is predicted to gain under 4 meV more in the first or 8 meV in the second, and that gain is counted. One that runs out of steps may have up to 50 meV left. The size correction (after Kumagai and Oba) uses a static permittivity of 6 to 43 by axis.", "Only the nearest neighbours are listed, so longer bonds may be left out.", "The remaining notes are on the crystal's structure and ground state.", "A crystal with this formula and space group has been made, but this one began from another, predicted structure, and needn't have the same arrangement of atoms.", "The gap in r²SCAN+rVV10 is typically 20 to 30% too narrow, by our tests."], "caution": "Some of these results are doubtful; see the notes after them.", "structure": {"cell": {"a": 3.674, "c": 5.862}, "sites": [["Zr", "1a", 0, 0, 0], ["S", "2d", "1/3", "2/3", 0.2461]], "relaxed_in": "r²SCAN+rVV10", "starting_structure": "a guess, made by putting other elements into another crystal's structure, and relaxing or resizing it with learned potentials"}, "values": {"host_band_gap_eV": 1.68, "stable_charges": [0, -1, -2], "further_charges_may_be_stable": true, "transition_levels": [{"charges": "0/-1", "above_valence_band_eV": 0.79, "below_conduction_band_eV": 0.89}, {"charges": "-1/-2", "above_valence_band_eV": 1.08, "below_conduction_band_eV": 0.59}], "formation_energy_with_fermi_level_at_valence_band_top_eV": {"0": 1.94, "-1": 2.73, "-2": 3.81}, "formation_energy_with_fermi_level_in_mid_gap_eV": 1.89, "growth_for_these_energies": {"favours_the_defect": "most", "chemical_potentials_from_elements_at_0_K_eV": {"Ni": -0.69, "Zr": -4.65}, "in_equilibrium_with": ["solid ZrS₃ from the Materials Project", "solid Ni₃S₄ from the Materials Project"]}, "unpaired_electrons": {"0": 0, "-1": 1, "-2": 2}, "capture_of_a_carrier": {"charge_before": 0, "captures": "electron", "zero_phonon_line_eV": 0.89, "relaxation_energy_eV": 0.52, "mean_phonon_energy_meV": 29, "huang_rhys_factor": 17.5, "classical_barrier_to_nonradiative_capture_eV": 0.07, "emission_peak_if_radiative_eV": null, "emission_width_at_300_K_eV": null}}, "ground_state": {"method": "r²SCAN+rVV10", "program": "our DFT code", "energy_above_hull_meV_per_atom": 0, "magnetic_order": "none"}, "notes_on_the_results": {"notes": ["Aligned by the mean electrostatic potential, HSE06's valence-band top lies 0.31 eV below r²SCAN+rVV10's, and its conduction-band bottom 0.20 eV above r²SCAN+rVV10's, whose gap is 1.17 eV with the supercell's settings. Unless it is said below, a deep level stays put while those edges move, so its depth changes by that edge's shift.", "At a charge of −2, with two unpaired electrons and 78% of the atoms' spin on one Ni, it has 6 S at 2.51 Å, where Zr had 6 S at 2.57 Å. At a charge of −1, with one unpaired electron and 75% of the atoms' spin on one Ni, it has 6 S at 2.33 to 2.57 Å, where Zr had 6 S at 2.57 Å. At a charge of 0, it has 6 S at 2.34 Å, where Zr had 6 S at 2.57 Å.", "At a charge of 0 the defect can capture an electron from the conduction-band bottom, which frees 0.89 eV. The atoms then move, by 3.0 amu^½ Å in mass-weighted distance, and give 0.52 eV to phonons, so the emission peaks at 0.37 eV. Of that relaxation, 0.18 eV is the correction for the cell's size, mostly for the ions' polarisation beyond it. The motion and its forces are only those within the cell. By the forces that set off that motion, the phonons' mean energy is 29 meV, and so the Huang–Rhys factor is 18. That makes the band 0.29 eV wide at half its height in the cold, and 0.40 eV at 300 K. The two states' parabolas cross 0.07 eV up, which is the classical barrier to capture without light. Any error in HSE06's gap passes into these energies. Stiff modes rule the phonons' mean energy, so the Huang–Rhys factor is a lower bound. This isn't the light of a transition within Ni's own d or f shells, which wasn't calculated. By these energies so much of what the capture frees goes to phonons that it would hardly give light, so its peak and width are only for information. In our tests in GaN, this method's emission peaks were 0.15 to 0.9 eV too low.", "Where Ni has a partly filled d or f shell, its levels are less sure, since r²SCAN misplaces such a shell. No run was made at a positive charge, since the search stops where PBEsol shows no level of the defect's own for more holes, so such a state isn't ruled out.", "The remaining notes are on the crystal's structure and ground state.", "The crystal's relaxation began in space group P-3m1 with 9 atoms in the primitive cell, and ended within 0.03 Å of a smaller cell in that group."]}, "run_times": {"this_property": ["Our DFT code, r²SCAN single point, 2 runs (3 atoms): 3 s (144 k-points) and 4 s (700 k-points) on 4 vCPUs (AMD EPYC).", "Our DFT code, r²SCAN single point with band energies, 2 runs (3 atoms, 144 k-points): 4 s (bands at 41 k-points) and 6 s (bands at 127 k-points) on 4 vCPUs (AMD EPYC).", "Our DFT code, HSE06 single point with band energies (3 atoms, 288 k-points, bands at 3 k-points): 15 s on 16 vCPUs (Intel Xeon).", "Our DFT code, r²SCAN single point with band energies (3 atoms, 288 k-points, bands at 4 k-points): 4 s on 4 vCPUs (Intel Xeon).", "Our DFT code, r²SCAN DFPT Γ-point phonons, permittivity and Born charges with their ground state (3 atoms, 288 k-points, further k-points of its own for the field's response): 17 s on 4 vCPUs (Intel Xeon).", "pydefect, finite-size charge corrections, 29 runs: 2 to 4 s each on 4 vCPUs, summing to 69 s.", "Its runs, timed or not, include those on the perfect crystal, and any on an element, but not those behind its hull of competing phases."]}}